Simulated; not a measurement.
{"formula": "Sr4SbNTe", "space_group": "Cmcm", "property": "infrared spectrum", "method": {"name": "r²SCAN+rVV10, from the harmonic vibrations at Γ and the Born charges, with the response to a field in r²SCAN", "program": "dft", "known_error": "In our tests of r²SCAN on 200 measured infrared and Raman lines of 41 crystals, half of the frequencies were within 1.6% and nine in ten within 7%, soft ones worst, but no intensity was compared with a measurement."}, "notes": ["Only a few kinds of bond are examined in naming a mode's motion, so it may also stretch others.", "The lines are at their harmonic, transverse frequencies. Stability away from Γ wasn't calculated. Intensities are areas, averaged over directions and for a mole of the formula as it's written. A relative one has the largest as 100, and is null where symmetry forbids the line. Brackets give the direction of the field that is absorbed. Only the main shares of the kinetic energy are given.", "The values leave out spin–orbit coupling.", "The remaining notes are on the crystal's structure and ground state.", "Without spin–orbit coupling, a narrow gap in r²SCAN+rVV10 of a compound of Sb, Te, Hg or Tl can be too wide as well as too narrow."], "caution": "Some of these results are doubtful; see the notes after them.", "values": {"infrared_active_lines": 21, "strongest_line_cm-1": 321, "its_intensity_km_per_mol": 1295, "total_intensity_km_per_mol": 4559, "highest_polar_longitudinal_frequency_cm-1": 387, "lines": [{"frequency_cm-1": 51, "symmetry": "B1u (∥ c)", "relative_intensity": 0, "raman_active": false, "kinetic_energy": "Sr 96%"}, {"frequency_cm-1": 60, "symmetry": "B3u (∥ a)", "relative_intensity": 0, "raman_active": false, "kinetic_energy": "Sr 92%"}, {"frequency_cm-1": 60, "symmetry": "Au", "relative_intensity": null, "raman_active": false, "kinetic_energy": "Sr 100%"}, {"frequency_cm-1": 70, "symmetry": "B3g", "relative_intensity": null, "raman_active": true, "kinetic_energy": "Te 54%, Sr 24%, Sb 22%"}, {"frequency_cm-1": 70, "symmetry": "B1g", "relative_intensity": null, "raman_active": true, "kinetic_energy": "Te 55%, Sr 24%, Sb 20%"}, {"frequency_cm-1": 77, "symmetry": "B1u (∥ c)", "relative_intensity": 8, "raman_active": false, "kinetic_energy": "Sr 59%, Te 41%"}, {"frequency_cm-1": 77, "symmetry": "B1g", "relative_intensity": null, "raman_active": true, "kinetic_energy": "Sr 74%, Sb 19%"}, {"frequency_cm-1": 78, "symmetry": "B3u (∥ a)", "relative_intensity": 9, "raman_active": false, "kinetic_energy": "Sr 66%, Te 32%"}, {"frequency_cm-1": 81, "symmetry": "B1u (∥ c)", "relative_intensity": 1, "raman_active": false, "kinetic_energy": "Sb 49%, Sr 26%, Te 25%"}, {"frequency_cm-1": 81, "symmetry": "B2u (∥ b)", "relative_intensity": 5, "raman_active": false, "kinetic_energy": "Sr 52%, Te 31%"}, {"frequency_cm-1": 85, "symmetry": "B1g", "relative_intensity": null, "raman_active": true, "kinetic_energy": "Sr 43%, Te 37%, Sb 20%"}, {"frequency_cm-1": 86, "symmetry": "B3g", "relative_intensity": null, "raman_active": true, "kinetic_energy": "Sr 45%, Te 35%, Sb 20%"}, {"frequency_cm-1": 86, "symmetry": "B3u (∥ a)", "relative_intensity": 0, "raman_active": false, "kinetic_energy": "Te 39%, Sr 30%, Sb 30%"}, {"frequency_cm-1": 88, "symmetry": "Ag", "relative_intensity": null, "raman_active": true, "kinetic_energy": "Te 55%, Sb 25%, Sr 20%"}, {"frequency_cm-1": 90, "symmetry": "B3g", "relative_intensity": null, "raman_active": true, "kinetic_energy": "Sr 85%"}, {"frequency_cm-1": 93, "symmetry": "B3g", "relative_intensity": null, "raman_active": true, "kinetic_energy": "Sb 54%, Sr 46%"}, {"frequency_cm-1": 93, "symmetry": "B1g", "relative_intensity": null, "raman_active": true, "kinetic_energy": "Sr 59%, Sb 40%"}, {"frequency_cm-1": 93, "symmetry": "Au", "relative_intensity": null, "raman_active": false, "kinetic_energy": "Sr 100%"}, {"frequency_cm-1": 95, "symmetry": "B1u (∥ c)", "relative_intensity": 13, "raman_active": false, "kinetic_energy": "Sr 63%, Sb 26%"}, {"frequency_cm-1": 97, "symmetry": "B3u (∥ a)", "relative_intensity": 13, "raman_active": false, "kinetic_energy": "Sr 57%, Sb 40%"}, {"frequency_cm-1": 107, "symmetry": "Ag", "relative_intensity": null, "raman_active": true, "kinetic_energy": "Te 41%, Sr 34%, Sb 24%"}, {"frequency_cm-1": 112, "symmetry": "B2u (∥ b)", "relative_intensity": 1, "raman_active": false, "kinetic_energy": "Sr 48%, Te 35%"}, {"frequency_cm-1": 116, "symmetry": "B2u (∥ b)", "relative_intensity": 27, "raman_active": false, "kinetic_energy": "Sb 45%, Sr 42%"}, {"frequency_cm-1": 121, "symmetry": "Ag", "relative_intensity": null, "raman_active": true, "kinetic_energy": "Sr 50%, Sb 47%"}, {"frequency_cm-1": 125, "symmetry": "B1u (∥ c)", "relative_intensity": 0, "raman_active": false, "kinetic_energy": "Sr 96%"}, {"frequency_cm-1": 126, "symmetry": "B3u (∥ a)", "relative_intensity": 0, "raman_active": false, "kinetic_energy": "Sr 96%"}, {"frequency_cm-1": 131, "symmetry": "Ag", "relative_intensity": null, "raman_active": true, "kinetic_energy": "Sr 92%"}, {"frequency_cm-1": 135, "symmetry": "Au", "relative_intensity": null, "raman_active": false, "kinetic_energy": "Sr 100%"}, {"frequency_cm-1": 144, "symmetry": "B2u (∥ b)", "relative_intensity": 3, "raman_active": false, "kinetic_energy": "Sr 91%"}, {"frequency_cm-1": 158, "symmetry": "B2u (∥ b)", "relative_intensity": 0, "raman_active": false, "kinetic_energy": "Sr 96%"}, {"frequency_cm-1": 164, "symmetry": "B1u (∥ c)", "relative_intensity": 3, "raman_active": false, "kinetic_energy": "Sr 97%"}, {"frequency_cm-1": 164, "symmetry": "B3u (∥ a)", "relative_intensity": 3, "raman_active": false, "kinetic_energy": "Sr 97%"}, {"frequency_cm-1": 224, "symmetry": "B2u (∥ b)", "relative_intensity": 0, "raman_active": false, "kinetic_energy": "Sr 100%"}, {"frequency_cm-1": 263, "symmetry": "Ag", "relative_intensity": null, "raman_active": true, "kinetic_energy": "N 97%", "motion": "stretches Sr–N"}, {"frequency_cm-1": 268, "symmetry": "B2u (∥ b)", "relative_intensity": 65, "raman_active": false, "kinetic_energy": "N 87%", "motion": "stretches Sr–N"}, {"frequency_cm-1": 319, "symmetry": "B3u (∥ a)", "relative_intensity": 100, "raman_active": false, "kinetic_energy": "N 94%", "motion": "stretches Sr–N"}, {"frequency_cm-1": 321, "symmetry": "B1u (∥ c)", "relative_intensity": 100, "raman_active": false, "kinetic_energy": "N 94%", "motion": "stretches Sr–N"}, {"frequency_cm-1": 436, "symmetry": "B1g", "relative_intensity": null, "raman_active": true, "kinetic_energy": "N 100%", "motion": "stretches Sr–N"}, {"frequency_cm-1": 438, "symmetry": "B3g", "relative_intensity": null, "raman_active": true, "kinetic_energy": "N 100%", "motion": "stretches Sr–N"}]}, "structure": {"cell": {"a": 7.178, "b": 16.815, "c": 7.179}, "sites": [["Sr", "4c", 0, 0.0883, 0.25], ["Sr", "4c", 0, 0.4061, 0.25], ["Sr", "8d", 0.25, 0.25, 0], ["Sb", "4c", 0, 0.89, 0.25], ["N", "4c", 0, 0.253, 0.25], ["Te", "4c", 0, 0.6083, 0.25]], "relaxed_in": "r²SCAN+rVV10", "starting_structure": "a calculated one from the Alexandria database"}, "ground_state": {"method": "r²SCAN+rVV10", "program": "dft", "energy_above_hull_meV_per_atom": 26, "magnetic_order": "none"}, "notes_on_the_results": {"notes": ["By symmetry, the optical modes are 5Ag + 5B1g + 5B3g, seen in Raman spectra alone; 7B1u + 7B2u + 7B3u, seen in infrared spectra alone; and 3Au, seen in neither.", "The second strongest line, at 319 cm⁻¹, is 100% as strong as the strongest, so a small error could make them change places.", "The Born charges, as means over directions and each element's atoms, are 2.39 for Sr, −3.02 for Sb, −4.04 for N and −2.48 for Te. A line's dipole needn't follow from the mean Born charges, since their principal values run from 1.80 to 2.68 for Sr."]}, "run_times": {"this_property": ["r²SCAN+rVV10 finite-difference Γ-point phonons with their ground state (14 atoms, 75 k-points): 3.3 min on 16 vCPUs (AMD EPYC).", "r²SCAN DFPT permittivity and Born charges with their ground state (14 atoms, 75 k-points, 6×6×6 k-mesh for the density and further k-points of its own for the field's response): 2.5 min on 16 vCPUs (AMD EPYC).", "Together these used 93 vCPU-minutes."]}}